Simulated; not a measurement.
{"formula": "Zr6CuAg", "space_group": "I4/mmm", "property": "electric field gradients and quadrupole couplings", "method": {"name": "r²SCAN", "program": "dft", "known_error": "In our tests on 74 crystals, 83 quadrupole couplings of various elements lay typically 10% from the measured ones, and within 25% four times in five, though small ones can be far off."}, "notes": ["The gradients are for atoms at rest. Vzz is the tensor's principal value of largest size. A coupling is the size of eQVzz/h, for the isotope's tabulated quadrupole moment Q (Stone, IAEA, INDC(NDS)-0833, 2021). A site's number counts its element's sites in the structure's order."], "caution": "Some of these results are doubtful; see the notes after them.", "structure": {"cell": {"a": 4.524, "c": 16.411}, "sites": [["Zr", "4e", 0, 0, 0.2502], ["Zr", "8g", 0, 0.5, 0.1148], ["Cu", "2a", 0, 0, 0], ["Ag", "2b", 0, 0, 0.5]], "relaxed_in": "r²SCAN", "starting_structure": "a calculated one from the Alexandria database"}, "values": {"sites": {"Zr1": {"Vzz_1e21_V_per_m2": -2.49, "asymmetry": 0.0, "isotope": "91Zr", "quadrupole_coupling_size_MHz": 10.6, "highest_NQR_line_MHz": 3.18}, "Zr2": {"Vzz_1e21_V_per_m2": 0.4, "asymmetry": 0.62, "isotope": "91Zr", "quadrupole_coupling_size_MHz": 1.68, "highest_NQR_line_MHz": 0.475}, "Cu": {"Vzz_1e21_V_per_m2": -3.14, "asymmetry": 0.0, "Vzz_axis": "along c", "isotope": "63Cu", "quadrupole_coupling_size_MHz": 16.7, "highest_NQR_line_MHz": 8.34}, "Ag": {"Vzz_1e21_V_per_m2": -4.17, "asymmetry": 0.0}}}, "ground_state": {"method": "r²SCAN", "program": "dft", "energy_above_hull_meV_per_atom": 40, "magnetic_order": "none"}, "notes_on_the_results": {"notes": ["By Löwdin's projections, Cu's d orbitals hold 9.69 electrons, and dxy + dx²−y² − (dxz + dyz)/2 − dz² is 0.00, with z along the axis of Vzz. These counts move charge from anions to cations, so they compare only between sites with like neighbours, and to about 0.03 electron. A positive imbalance makes Vzz more positive, but uneven p orbitals, which aren't counted, often outweigh it.", "At Zr1, Zr2 and Ag, a coarser mesh of k-points may change the gradient by up to a quarter, or by 0.04 × 10²¹ V/m² where it is small."]}, "run_times": {"this_property": ["r²SCAN single point with electric field gradients (8 atoms, 2,352 k-points): 12 s on 16 vCPUs (AMD EPYC).", "r²SCAN single point with electric field gradients (8 atoms, 1,125 k-points): 23 s on 4 vCPUs (AMD EPYC).", "r²SCAN single point (8 atoms, 512 k-points): 23 s on 4 vCPUs (AMD EPYC).", "Together these used 6.3 vCPU-minutes."]}}